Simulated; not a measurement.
{"property": "XPS core-level shifts at a defect", "host": "monoclinic HfO₂", "formula": "HfO2", "space_group": "P2_1/c", "defect": "La on a site of Hf next to a vacancy of O", "symbol": "La_Hf–v_O(+1)", "charge": 1, "series": ["Core-level shifts of the host's atoms around a guest on a site of Hf next to a vacancy of O in monoclinic HfO₂"], "method": "Every value is calculated by DFT, and not measured, in the plane-wave PAW program VASP 6.6.1. The cell has 144 sites, on a lattice from r²SCAN in our DFT code, with one mean-value k-point, a cutoff of 410 eV and the PAW files Hf_sv_GW, La and O. The start is the lowest state of this charge in an earlier search of many sites, shapes and spins, in r²SCAN and HSE06. Its relaxation is in the meta-GGA r²SCAN, as a closed shell. That state's bonds, charges and core levels are used to choose at most three atoms, within 5.5 Å of the defect. On that structure, r²SCAN, the screened hybrid HSE06 and the GGA PBEsol give each one's binding energy as the difference of two total energies (ΔSCF), without and with a whole core hole. Its electron leaves the cell, the valence electrons relax, and the atoms and the other core electrons are held. The hole has no spin, and there is no spin–orbit coupling. Such an energy holds a constant of the PAW file, so only its shift is given, from a reference in the same supercell. Our own code aligns each cell with the perfect one by its far atoms' core levels, and takes out the potential of a charged defect's images, as Kumagai and Oba's point charges (Phys. Rev. B 89, 195205) in the crystal's calculated static permittivity. Bader charges are from critic2, with the smooth valence density summed in the whole density's basins, so they can differ from all-electron ones. The warm-ups start from neutral atoms' density, which in a charged cell draws a harmless warning from VASP's mixer (BRMIX).", "definitions": "A positive shift is to a higher binding energy. It's that between two peaks of one sample, with one Fermi level, in the limit of few defects. A defect that moves the Fermi level also moves all the peaks together, which isn't counted. A charged defect's own potential is counted, with no screening by free carriers or by a nearby defect of the other sign. The initial-state part is from the Kohn–Sham core level in the ground state, and the screening part is the rest, which is negative where the electrons screen the hole better than at the reference. The final state is the one that an SCF with a closed shell reached, and there are no satellites, widths or intensities. Few atoms lie beside a dilute defect, so a shift doesn't show that its peak could be seen. A small v is a vacancy.", "lab_check": "This method missed its lab check, whose mark was a mean miss of 25%. On 36 shifts of a host's atom with one or two known bonds changed, r²SCAN's mean miss was 0.63 eV, or 56% of the measured shifts' mean size (59% in HSE06 and 52% in PBEsol). Of the 34 that were measured at 0.3 eV or more, it gave 33 the right sign and 1 almost no shift, but it gave the smaller shift of Si–H in silicon the wrong sign. All are lines of O, C, Si, Ge or As, so no metal's line was checked, and none was measured at a lone defect in a bulk crystal. They are of the same bond at a surface, at an interface or in a film, where its strain, screening and charge differ. Our shift was too large in 13 of the 14 where our defect was charged (mostly O–H), and too small in 15 of the 22 where it was neutral. On 6 shifts between two forms of a guest, mostly in heavily doped or implanted samples, r²SCAN's mean miss was 2.55 eV (89%), with every sign right. Most of that miss is from two shifts in SiO₂ between forms of opposite charge, which it made about 2.5 times too large.", "known_error": "In our tests in r²SCAN, a cell about twice as large moved 35 shifts at 16 charged defects by a mean 0.02 eV (1.5% of their mean size) and at most 0.08, and 12 shifts at 6 neutral ones by a mean 0.04 eV (6%) and at most 0.15, at a deep defect in silicon. A cutoff of 600 eV with harder PAW files for the light elements moved 20 shifts by a mean 0.01 eV (0.7%). Like atoms' core levels in the perfect cells differ by up to 0.04 eV, and mostly by under 0.01, so a shift of under 0.1 eV means little. Searching 61 defects again, with three times the random moves, found a lower state at 7 of their 183 stable charges (4%).", "notes": ["La's own line isn't given, as charge that falls into its 4f shell splits that line.", "In our tests on a few gas molecules, this PAW file for Hf, with its frozen core, made Hf 4f shifts from the HfO₂ molecule's line about 0.3 eV (19%) larger than all-electron ΔSCF's in PySCF."], "lines": [{"line": "O 1s", "atom": "O3", "which": "the O whose bonds the defect changes most, or one of several such, which is on or near a site of its own, 2.2 Å from the nearest part of the defect", "neighbours_in_r²SCAN": "2 Hf at 1.99 to 2.09 Å and 1 La at 2.21 Å", "Bader_charge_in_r²SCAN_e": -1.29, "against": "the line of O on the same kind of site in the perfect crystal", "shift_eV": {"r²SCAN": -0.19, "HSE06": -0.2, "PBEsol": -0.17}, "shift_from_the_mean_line_of_all_its_sites_eV": {"r²SCAN": -0.43, "HSE06": -0.45, "PBEsol": -0.4}, "agreement_between_methods": "The three methods agree on the sign. They span 0.03 eV, or 16% of their mean size.", "parts_in_r²SCAN_eV": {"initial_state": -0.18, "screening": -0.01}, "alignment_and_images_included_in_r²SCAN_eV": 0.23, "reference_sites_in_r²SCAN": [{"share": 0.5, "neighbours": "4 Hf at 2.14 to 2.25 Å", "Bader_charge_e": -1.35, "shift_from_the_mean_eV": 0.24}, {"is_this_atom's": true, "share": 0.5, "neighbours": "3 Hf at 2.04 to 2.14 Å", "Bader_charge_e": -1.29, "shift_from_the_mean_eV": -0.24}]}, {"line": "Hf 4f", "atom": "Hf4", "which": "the Hf whose bonds the defect changes most, or one of several such, which is on or near a site of its own, 2.3 Å from the nearest part of the defect", "neighbours_in_r²SCAN": "6 O at 2.02 to 2.15 Å", "Bader_charge_in_r²SCAN_e": 2.6, "against": "the line of Hf in the perfect crystal", "shift_eV": {"r²SCAN": 0.46, "HSE06": 0.49, "PBEsol": 0.44}, "agreement_between_methods": "The three methods agree on the sign. They span 0.05 eV, or 11% of their mean size.", "parts_in_r²SCAN_eV": {"initial_state": 0.44, "screening": 0.02}, "alignment_and_images_included_in_r²SCAN_eV": 0.23, "reference_sites_in_r²SCAN": [{"neighbours": "7 O at 2.04 to 2.25 Å", "Bader_charge_e": 2.65}]}, {"line": "O 1s", "atom": "O2", "which": "of the O at and around the defect, the one with the largest initial-state shift, which is on or near a site of its own, 2.1 Å from the nearest part of the defect", "neighbours_in_r²SCAN": "4 Hf at 2.10 to 2.42 Å", "Bader_charge_in_r²SCAN_e": -1.38, "against": "the line of O on the same kind of site in the perfect crystal", "shift_eV": {"r²SCAN": 0.75, "HSE06": 0.77, "PBEsol": 0.68}, "shift_from_the_mean_line_of_all_its_sites_eV": {"r²SCAN": 0.99, "HSE06": 1.03, "PBEsol": 0.91}, "agreement_between_methods": "The three methods agree on the sign. They span 0.09 eV, or 12% of their mean size.", "parts_in_r²SCAN_eV": {"initial_state": 0.84, "screening": -0.09}, "alignment_and_images_included_in_r²SCAN_eV": 0.23, "reference_sites_in_r²SCAN": [{"is_this_atom's": true, "share": 0.5, "neighbours": "4 Hf at 2.14 to 2.25 Å", "Bader_charge_e": -1.35, "shift_from_the_mean_eV": 0.24}, {"share": 0.5, "neighbours": "3 Hf at 2.04 to 2.14 Å", "Bader_charge_e": -1.29, "shift_from_the_mean_eV": -0.24}]}], "structure_in_r²SCAN": {"shape": "One La lies on a 7-fold site of Hf, with 7 O at 2.21 to 3.00 Å. A 3-fold site of O is empty, 1.81 Å from the La. The empty site of O is of kind 2 of 2, which has 3 Hf at 2.04 to 2.14 Å in the perfect crystal.", "largest_force_eV_per_Å": 0.03, "triplet_above_the_closed_shell_at_this_structure_and_k_point_eV": 4.13, "nearest_and_most_shifted_atoms": {"columns": "atom, x, y and z (Å from the defect's middle), Bader charge (e), and initial-state shift (eV; Hf 4f and O 1s) from its own site in the perfect crystal, or for one of the defect's own atoms from its reference", "rows": ["La1 0.766 0.452 0.179 +2.13 –", "O2 -2.713 -0.878 -0.966 -1.38 +0.84", "O3 -0.280 2.283 0.855 -1.29 -0.18", "Hf4 -2.062 -2.142 0.615 +2.60 +0.44", "O5 1.778 -0.987 1.629 -1.33 +0.01", "O6 -1.020 -1.026 2.080 -1.34 +0.67", "O7 0.108 1.272 -1.936 -1.29 +0.11", "Hf8 -1.586 0.296 -2.293 +2.58 +0.17", "O9 2.142 -1.041 -1.138 -1.34 -0.01", "O10 2.106 1.695 1.802 -1.34 -0.05", "O11 2.541 1.761 -0.944 -1.35 -0.12", "O12 -0.185 -2.911 0.692 -1.32 +0.51", "O13 -0.353 -1.308 -2.690 -1.32 +0.31", "O14 -2.533 1.755 -0.914 -1.36 +0.28", "O15 -3.522 -0.875 1.546 -1.36 +0.28", "Hf16 0.503 2.819 2.716 +2.65 -0.01", "O17 -2.671 -0.837 -3.730 -1.35 +0.41", "Hf18 -3.721 -2.428 -2.523 +2.65 +0.45", "O19 -3.019 -3.520 1.744 -1.33 +0.72", "O20 -2.202 1.703 -3.592 -1.33 +0.49"]}, "primitive_cell_Å": ["5.1136 0.0000 -0.0068", "0.0000 5.1816 0.0000", "-0.8647 0.0000 5.2237"], "supercell_matrix": [[-1, 2, -1], [1, 2, 1], [2, -1, -1]], "nearest_image_Å": 12.4}, "run_times": ["r²SCAN relaxation in VASP, with core levels and a triplet's single point (143 atoms): 850 s on 16 vCPUs (AMD EPYC).", "r²SCAN relaxation of the perfect cell in VASP, with core levels and Bader charges (144 atoms): 341 s on 16 vCPUs (AMD EPYC).", "r²SCAN single point in VASP, and its Bader charges in critic2, 2 runs (143 to 144 atoms): 274 to 332 s each on 16 vCPUs (AMD EPYC).", "r²SCAN single points without a core hole and with each, in VASP, from a semilocal warm-up, 3 runs (143 to 144 atoms): 580 to 1,771 s each on 16 vCPUs (AMD EPYC).", "HSE06 single point without a core hole, in VASP, from a semilocal warm-up, 2 runs (143 to 144 atoms): 1,096 to 1,480 s each on 16 vCPUs (AMD EPYC, Intel Xeon).", "HSE06 single point with a core hole, in VASP, from a semilocal warm-up, 6 runs (143 to 144 atoms): 1,254 to 2,454 s each on 16 vCPUs (AMD EPYC, Intel Xeon).", "PBEsol single points without a core hole and with each, in VASP, from a semilocal warm-up, 3 runs (143 to 144 atoms): 370 to 607 s each on 16 vCPUs (AMD EPYC).", "PBEsol single point without a core hole, in VASP, from a semilocal warm-up (144 atoms): 222 s on 16 vCPUs (AMD EPYC)."]}